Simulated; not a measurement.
{"step": "Al(C2H5)I2* → AlI2* + C2H5*", "face": "θ-CuAl₂(001)", "about": "Part of a network of reactions for the thermal atomic layer deposition of CuAl2 on itself. The slab was cut from the crystal at rev-vdW-DF2's lattice (a = 6.044, c = 4.870 Å), and is 7.1 Å thick, with its lowest 55% of atoms held and Al outermost. In rev-vdW-DF2 it had the lowest surface energy of 29 endings of 9 low-index faces that aren't polar, each in its smallest cell, at chemical potentials midway between those of the film's equilibria with its two neighbouring solids. In rev-vdW-DF2's tests of this slab with Cl, CO and an adatom, a finer k-mesh than the energies' moved an energy of adsorption by up to 0.07 eV (5.8%), a wider cell (where the site was the same) by 0.02 eV (1.8%), and more held layers by 0.10 eV (8.0%), where the percentages are of those energies' mean size. The film is taken to be this form of the crystal, though it may grow in another, or be amorphous.", "method": "Plane-wave PAW DFT in our DFT code. rev-vdW-DF2 made the structures and vibrations, from starts that learned potentials proposed, and r²SCAN+rVV10, optB88-vdW and RPBE are single points on those structures. optB88-vdW is close kin to rev-vdW-DF2, so their agreement shows little, and RPBE has no dispersion, so it binds large fragments too weakly. A star marks what is adsorbed. Each fragment is alone in its cell on a clean face, where a film that grows is crowded and rough. Energies are electronic, with no zero-point energy unless they say so. The slab is Al64Cu24, with its lowest 48 atoms held, in a cell of 1.46 nm² by 25 Å, with a dipole correction. Its k-mesh is 3×3 for structures and 3×3 for energies, which are extrapolated from a Gaussian smearing of 0.2 eV. Each energy had a search for lower electronic states. rev-vdW-DF2's also tested for a magnet, and the other methods have spin only where it found one. Wavenumbers are with the slab held still, so by the reduced mass the stretch of a bond to one of its atoms is too low, by up to about half where that atom is much the lighter. Reactants and products are each at their lowest found, and apart, from runs that aren't among those timed here. Free molecules and solids were relaxed in rev-vdW-DF2 too, in cells and meshes of their own, and each method has one cutoff for them and the slab. Atoms count as bonded within 1.22 times the sum of their covalent radii plus 0.1 Å, and hollows of different stacking aren't told apart.", "search": "The learned potential PET-MAD began 18 scans and 40 guesses with the bonds half made, and refined the lowest, which it also tried at 24 other places. Another learned potential climbed from 32 copies of the lowest tops. DFT tried 3 of the lowest paths, and a lower one may exist. Moves between sites and conformers are taken to be faster than the step. One calculator jumped between all these structures, which is the likely cause of any warning on its trajectory's energy.", "known_errors": ["Against 15 barriers of small molecules on Ru, Rh, Ir and NiAl, derived from measurements (three are those of functionals that match molecular beams, one of them RPBE), the mean absolute error was 0.41 eV (46% of the mean size) in rev-vdW-DF2, 0.50 (55%) in r²SCAN+rVV10, 0.35 (39%) in optB88-vdW and 0.16 (18%) in RPBE. On average rev-vdW-DF2 put the 7 from the gas 0.56 eV (77%) too low, the 5 splittings on the surface 0.29 eV (31%) too low and the 3 recombinations 0.28 eV (22%) too high. In rev-vdW-DF2, 29 differences between them of over 0.2 eV (0.87 on average) were 58% off, and 86% had the right sign. So rev-vdW-DF2 missed our pass mark (0.2 eV and 25%, with differences under 50% off and 85% right in sign). RPBE met it. Trends between faces are barely tested. No measured case had a halogen, a precursor or a large ligand, or was on Mo or a silicide.", "In all 26 whole reactions that were checked against tabulated enthalpies (of metal halides, carbonyls and RuO₄), all four methods put the way from the gaseous precursor to the film too far uphill, by a mean 1.6 to 1.9 eV a molecule (47% to 57% of the mean size). Their spread doesn't show this error, and how it's shared among the steps is unknown.", "A random 162 steps were searched again on PET-MAD alone, about three times as hard and from another seed. In rev-vdW-DF2 its top was over 0.1 eV lower (about 14% of a typical barrier) in 24, and that much higher in 11. Only 10 of the lower ones were converged saddles that lead to the products, and those were at most 0.5 eV lower.", "As a test of the program alone, VASP made r²SCAN+rVV10 single points on the same structures for 1099 steps of smaller fragments without spin. Its barriers differed from our DFT code's by a mean 0.004 eV (0.6% of their mean size), and by at most 0.03."], "outcome": "The top is a saddle that was converged on DFT's forces, with a negative curvature along its mode. DFT relaxations from its two sides gave the structures before and after it. Those could stop at 0.05 eV/Å, so either may be a shelf and no true minimum.", "top_above_the_reactants_eV": {"rev-vdW-DF2": 0.68, "r²SCAN+rVV10": 0.54, "optB88-vdW": 0.79, "RPBE": 0.92, "range": "0.38 eV, 52% of their mean size (0.25 eV without RPBE)"}, "top_above_the_free_molecule_eV": {"rev-vdW-DF2": -1.32, "r²SCAN+rVV10": -1.42, "optB88-vdW": -1.31, "RPBE": -0.16, "range": "1.26 eV, 120% of their mean size (0.11 eV without RPBE)", "signs": "agree"}, "reaction_energy_eV": {"rev-vdW-DF2": 0.09, "r²SCAN+rVV10": 0.07, "optB88-vdW": 0.05, "RPBE": 0.13, "range": "0.08 eV, of values near zero (0.04 eV without RPBE)", "signs": "agree"}, "rates": {"about": "By transition-state theory, at kT/h over the highest in free energy of the top and the two sides, with no tunnelling, diffusion or count of equivalent paths. Where two fragments meet, a constant is per site, and is to be multiplied by both coverages. The adsorbate's atoms vibrate harmonically on a rigid slab, with imaginary modes and those under 50 cm⁻¹ raised to that, which understates the entropy of what is loosely bound.", "°C": [200, 300, 400], "forward": {"rev-vdW-DF2_zero_point_change_to_the_top_eV": -0.02, "rev-vdW-DF2_prefactor_over_the_top_at_300_°C_per_s": "1.0e+12", "log10_rate_constant_per_s": {"rev-vdW-DF2": [5.0, 6.2, 7.1], "r²SCAN+rVV10": [6.5, 7.5, 8.1], "optB88-vdW": [3.8, 5.2, 6.2], "RPBE": [2.5, 4.1, 5.3], "range": [4.0, 3.4, 2.8], "range_without_RPBE": [2.7, 2.3, 1.9]}}, "backward": {"rev-vdW-DF2_zero_point_change_to_the_top_eV": -0.01, "rev-vdW-DF2_prefactor_over_the_top_at_300_°C_per_s": "1.0e+12", "log10_rate_constant_per_s": {"rev-vdW-DF2": [5.8, 6.9, 7.7], "r²SCAN+rVV10": [7.2, 8.0, 8.6], "optB88-vdW": [4.3, 5.6, 6.6], "RPBE": [3.7, 5.2, 6.2], "range": [3.5, 2.8, 2.4], "range_without_RPBE": [2.9, 2.4, 2.0]}}, "from_the_gas": {"about": "Of an ideal gas that is trapped at every collision, and then either leaves or takes this step, on 15 sites a nm².", "collisions_per_site_and_s_at_10_Pa": [4600.0, 4200.0, 3800.0], "log10_chance_per_collision": {"rev-vdW-DF2": [0.0, 0.0, 0.0], "r²SCAN+rVV10": [0.0, 0.0, 0.0], "optB88-vdW": [0.0, 0.0, 0.0], "RPBE": [-4.5, -4.7, -4.7], "range": [4.5, 4.7, 4.7], "range_without_RPBE": [0.0, 0.0, 0.0]}}}, "in_rev-vdW-DF2": {"apart": {"Al(C2H5)I2*": "Al to 1 Al; I to 1 Al (×2)", "AlI2*": "Al to 2 Al; I to 1 Al (×2)", "C2H5*": "C to 1 Al"}, "along_the_path": {"before": {"eV_against_the_top_on_the_structures_mesh": -0.04, "parting_Al1–C2_Å": 2.14, "bonded": "Al to 3 Al and 1 Cu; C to 1 Al; I to 1 Al (×2)"}, "top": {"eV_against_the_top_on_the_structures_mesh": 0.0, "parting_Al1–C2_Å": 2.54, "bonded": "Al to 4 Al and 1 Cu; C to 1 Al; I to 1 Al (×2)"}, "after": {"eV_against_the_top_on_the_structures_mesh": -0.2, "parting_Al1–C2_Å": 3.62, "bonded": "Al to 3 Al and 1 Cu; C to 1 Al; I to 1 Al (×2)"}}, "at_the_top": {"bonds_to_the_slab_Å": {"Al1–Cu(s)": [2.45], "Al1–Al(s)": [2.73, 2.85, 2.87, 2.97], "C2–Al(s)": [2.11], "I9–Al(s)": [3.01], "I10–Al(s)": [3.21]}, "own_bonds_Å": {"Al1–C2": 2.54, "C2–C5": 1.53, "Al1–I9": 2.65, "Al1–I10": 2.65}, "bader_charge_e": -0.69, "bader_charges_e": {"Al1": 1.46, "C2": -0.73, "C5": 0.02, "I9": -0.69, "I10": -0.68}, "work_function_eV": {"clean": 4.06, "with_it": 4.21}, "d_band_centre_of_the_bonded_atoms_when_clean_eV": -3.8, "largest_move_of_a_slab_atom_Å": 0.43, "wavenumbers_cm-1": "60i 21 41 43 53 55 88 94 132 164 205 241 291 292 375 511 881 940 967 1159 1215 1349 1359 1416 1434 2886 2896 2923 2957 2992", "structure_Å": "Al1 0.00 0.00 1.66; C2 1.98 -1.40 2.43; H3 1.87 -2.50 2.38; H4 1.18 -1.13 3.15; C5 3.31 -1.02 3.09; H6 4.17 -1.45 2.54; H7 3.36 -1.38 4.12; H8 3.45 0.07 3.11; I9 0.94 2.00 3.11; I10 -1.68 -1.48 3.06; Cu(s) 0.11 0.10 -0.79; Al(s) 1.12 2.28 0.11; Al(s) 2.18 -1.02 0.36; Al(s) -2.09 1.17 0.08; Al(s) -0.89 -2.17 0.03"}}, "notes": ["No barrier was sought between the gas and its adsorbed state."], "run_times": ["a search for a fragment's poses with the learned potential PET-MAD (98 atoms): 433 s on 16 vCPUs (AMD EPYC).", "a search for a step's saddles with the learned potential PET-MAD (98 atoms): 1,484 s on 16 vCPUs (AMD EPYC).", "rev-vdW-DF2 search for a saddle and its ends in our DFT code, with the learned potential PET-MAD choosing the steps, 2 runs (98 atoms): 552 to 868 s each on 16 vCPUs (AMD EPYC).", "rev-vdW-DF2 relaxation of a slab in our DFT code (88 atoms): 45 s on 16 vCPUs (AMD EPYC).", "rev-vdW-DF2 single point on a slab in our DFT code, with a search for lower electronic states, 3 runs (88 to 98 atoms): 29 to 302 s each on 16 vCPUs (AMD EPYC).", "r²SCAN+rVV10 single point on a slab in our DFT code, with a search for lower electronic states, 2 runs (88 to 98 atoms): 112 to 135 s each on 16 vCPUs (AMD EPYC).", "optB88-vdW single point on a slab in our DFT code, with a search for lower electronic states, 2 runs (88 to 98 atoms): 32 to 57 s each on 16 vCPUs (AMD EPYC).", "RPBE single point on a slab in our DFT code, with a search for lower electronic states, 2 runs (88 to 98 atoms): 34 to 50 s each on 16 vCPUs (AMD EPYC).", "searches for saddles and their ends with a learned potential, and not DFT (98 atoms): 31 s on one shared H100.", "rev-vdW-DF2 force constants of an adsorbate by finite differences in our DFT code, 2 runs (98 atoms): 629 to 874 s each on 16 vCPUs (AMD EPYC)."]}